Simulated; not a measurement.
{"material": "amorphous Ti₃₈Zr₃₃Nb₂₉ oxide", "family": "optical oxide films and glasses", "design": {"base": "Nb", "second": "Zr", "second_percent": 33, "third": "Ti", "third_percent": 38, "fourth": null, "fourth_percent": 0}, "nominal_atomic_percent": {"Nb": 9.22, "O": 68.2, "Ti": 12.08, "Zr": 10.49}, "method": "One cell of this glass, which learned potentials quenched from the melt and DFT then relaxed. One cell's values scatter about the glass's. Springs kept the hot anions from pairing. So fast a quench leaves more disorder than a real glass has, and the composition may really crystallise or unmix. VASP then calculated the cells in r²SCAN+rVV10 at one k-point, without spin. A cell counts as relaxed if no force is over 0.15 eV/Å. A learned potential proposes how the ions follow a strain or a field, and directions in which it slides are pinned. That can leave one cell's modulus a fifth too high. The moduli are Voigt's averages, an upper bound. Neighbours are counted within 1.32 times the cation's usual distance to its three nearest anions, and their means are over the cations. The mean bond length averages each kind of bond's median. The formation energy is from the elements' crystals and molecules, whose runs had their own cutoff and k-meshes, with no correction. The electrons' responses are plain r²SCAN's. The spectrum is of independent electrons on a finer mesh, with the empty bands raised by HSE06's shift. Tauc's line is fitted where α is 30,000 to 200,000 per cm, and no gap is given where it ends well below the cells' lowest transitions. The index is at 633 nm, from ε∞ in a finite field, with that spectrum's dispersion.", "check_against_measurements": {"summary": "Against measurements on dense films and bulk glasses of oxides and oxynitrides, this method's mean error, and its root-mean-square error in a change, were: density 1% low and 5% (45 cases); Young's modulus 18% low and 21% (29 cases); index 1% high and 3% (34 cases); dielectric constant κ 3% low and 37% (76 cases); Tauc gap 13% low and 23% (31 cases, and 1 with no value). Over amorphous materials of all sorts, they were 1% high and 2% for 50 bond lengths, and 1% high and 13% for 53 coordination numbers. No formation energy or thermal conductivity was compared.", "properties": {"density": {"bar": "met", "least_change_taken_as_resolved": "12%"}, "Young's modulus": {"bar": "missed, with an error in a change of 21% (23% among films), against a bar of 11% and 64% for predicting no change", "least_change_taken_as_resolved": "26%"}, "refractive index": {"bar": "missed, with an error in a change of 4.1% among films, against a bar of 3.5% and 19% for predicting no change", "least_change_taken_as_resolved": "7%"}, "dielectric constant κ": {"bar": "missed, with an error in a change of 37% (45% among films), against a bar of 15% and 90% for predicting no change", "least_change_taken_as_resolved": "57%"}, "Tauc gap": {"bar": "missed, with an error in a change of 23%, against a bar of 9% and 39% for predicting no change", "least_change_taken_as_resolved": "26%"}, "mean bond length": {"bar": "missed, with an error in a change of 2.7% among films, against a bar of 2% and 22% for predicting no change", "least_change_taken_as_resolved": "4%"}, "mean coordination number": {"bar": "missed, with an error in a change of 13% (15% among films), against a bar of 10% and 69% for predicting no change", "least_change_taken_as_resolved": "17%"}}}, "known_limit": "In the comparison with measurements, five of nine films with much La or Zr had a calculated κ of 1.6 to 1.8 times the measured one, though two of LaLuO₃ had a third too little. So a rise in κ that comes from adding either may not be real.", "atoms_in_the_cell": {"Nb": 10, "O": 69, "Ti": 12, "Zr": 10}, "density_g_per_cm3": 4.903, "youngs_modulus_gpa": 123.507, "mean_coordination": 6.25, "mean_bond_length_angstrom": 2.037, "formation_energy_ev_per_atom": -3.281, "bulk_modulus_gpa": 121.854, "shear_modulus_gpa": 46.394, "failures": [], "structure_from_the_learned_potential": {"cubic_cell_side_angstrom": 10.598, "positions_angstrom": {"Nb": [[3.315, 2.086, 9.125], [2.257, 5.62, 7.448], [8.771, 3.157, 2.639], [0.461, 3.784, 9.128], [1.119, 10.481, 9.673], [2.312, 4.08, 1.777], [6.097, 9.684, 5.414], [8.853, 0.246, 0.095], [6.187, 6.664, 6.563], [4.361, 1.094, 3.709]], "O": [[6.665, 7.378, 8.304], [2.611, 2.521, 2.739], [8.253, 5.565, 6.87], [2.135, 8.103, 3.808], [3.166, 4.956, 6.023], [1.85, 7.308, 6.815], [5.13, 1.578, 9.039], [9.26, 3.59, 9.147], [7.382, 9.074, 10.487], [4.228, 3.284, 0.073], [3.593, 0.076, 2.288], [4.658, 9.663, 4.36], [5.918, 5.052, 5.44], [8.736, 9.987, 1.8], [5.329, 2.209, 2.426], [8.169, 0.048, 5.758], [8.939, 3.176, 6.359], [4.511, 2.978, 4.638], [5.583, 0.286, 0.573], [7.277, 9.291, 3.582], [1.373, 9.812, 0.808], [1.321, 2.292, 8.416], [5.427, 8.516, 1.724], [1.292, 5.222, 2.768], [3.966, 4.814, 2.478], [3.462, 1.963, 7.013], [3.295, 4.043, 8.456], [10.391, 1.227, 10.396], [3.045, 8.018, 1.303], [6.726, 4.049, 9.948], [9.523, 7.966, 7.709], [8.489, 6.302, 9.877], [10.2, 8.192, 3.194], [2.775, 0.982, 4.75], [5.741, 6.199, 0.521], [0.052, 6.447, 5.082], [9.273, 4.794, 1.452], [0.543, 4.622, 7.139], [6.943, 4.128, 1.884], [0.592, 10.415, 3.163], [9.844, 9.443, 9.874], [4.588, 7.515, 6.438], [2.224, 9.565, 6.209], [2.686, 0.13, 8.369], [10.259, 9.269, 5.481], [8.125, 1.91, 1.395], [0.608, 7.196, 1.135], [9.21, 4.732, 4.065], [5.564, 6.418, 3.221], [5.696, 4.943, 7.856], [9.223, 1.515, 3.953], [4.422, 9.181, 9.613], [3.499, 6.622, 8.684], [1.298, 3.633, 0.191], [8.078, 6.984, 1.928], [3.094, 5.681, 0.454], [5.237, 9.919, 7.151], [1.795, 8.53, 9.258], [7.506, 1.196, 9.721], [7.824, 9.766, 8.113], [7.346, 3.069, 4.086], [0.225, 0.016, 7.795], [1.071, 5.712, 9.276], [0.04, 2.923, 2.476], [7.142, 7.997, 5.685], [0.648, 1.714, 5.717], [6.558, 2.576, 6.865], [6.089, 0.953, 4.806], [2.525, 1.149, 10.509]], "Ti": [[4.492, 6.678, 1.852], [1.871, 7.034, 10.418], [9.675, 5.0, 5.879], [7.28, 8.632, 1.84], [1.957, 0.815, 6.576], [1.24, 8.736, 2.272], [4.204, 9.661, 0.917], [7.795, 1.973, 5.474], [9.41, 9.688, 7.135], [7.693, 5.518, 0.689], [8.273, 7.949, 9.041], [1.107, 8.112, 5.253]], "Zr": [[4.618, 3.563, 6.525], [4.731, 5.08, 9.727], [6.124, 2.307, 0.538], [9.191, 10.041, 3.888], [6.084, 10.295, 9.078], [7.612, 3.922, 7.972], [5.66, 4.317, 3.527], [0.985, 1.641, 3.76], [10.097, 6.197, 2.864], [3.365, 8.712, 7.782]]}}, "structure_relaxed_by_dft": {"cubic_cell_side_angstrom": 10.603, "positions_angstrom": {"Nb": [[3.328, 2.09, 9.13], [2.262, 5.617, 7.454], [8.778, 3.156, 2.637], [0.456, 3.772, 9.125], [1.132, 10.472, 9.667], [2.31, 4.081, 1.774], [6.112, 9.691, 5.427], [8.848, 0.217, 0.09], [6.223, 6.67, 6.572], [4.385, 1.121, 3.735]], "O": [[6.676, 7.442, 8.316], [2.634, 2.529, 2.755], [8.245, 5.584, 6.869], [2.105, 8.119, 3.791], [3.168, 4.942, 6.029], [1.87, 7.299, 6.803], [5.124, 1.568, 9.009], [9.263, 3.534, 9.171], [7.367, 9.076, 10.495], [4.24, 3.273, 0.082], [3.579, 0.079, 2.334], [4.652, 9.698, 4.384], [5.918, 5.075, 5.436], [8.655, 10.029, 1.807], [5.366, 2.166, 2.434], [8.165, 0.035, 5.766], [8.949, 3.196, 6.357], [4.523, 2.987, 4.641], [5.493, 0.284, 0.545], [7.247, 9.29, 3.589], [1.576, 9.77, 0.785], [1.321, 2.279, 8.416], [5.368, 8.556, 1.687], [1.293, 5.242, 2.755], [3.984, 4.812, 2.47], [3.456, 1.987, 7.014], [3.312, 4.047, 8.462], [10.422, 1.181, 10.43], [3.043, 7.964, 1.319], [6.721, 4.04, 9.959], [9.528, 7.966, 7.721], [8.462, 6.252, 9.831], [10.151, 8.223, 3.122], [2.765, 0.996, 4.765], [5.744, 6.202, 0.525], [0.034, 6.486, 5.075], [9.276, 4.803, 1.457], [0.54, 4.632, 7.149], [6.955, 4.132, 1.886], [0.566, 10.435, 3.095], [9.898, 9.39, 9.979], [4.621, 7.524, 6.444], [2.22, 9.567, 6.217], [2.692, 0.137, 8.364], [10.267, 9.276, 5.464], [8.162, 1.929, 1.368], [0.606, 7.197, 1.117], [9.214, 4.748, 4.072], [5.589, 6.447, 3.221], [5.716, 4.981, 7.866], [9.202, 1.511, 3.943], [4.393, 9.165, 9.604], [3.493, 6.624, 8.696], [1.334, 3.608, 0.172], [8.054, 7.001, 1.893], [3.096, 5.657, 0.447], [5.268, 9.926, 7.169], [1.777, 8.513, 9.221], [7.477, 1.181, 9.752], [7.896, 9.816, 8.186], [7.352, 3.084, 4.091], [0.22, 10.578, 7.83], [1.092, 5.695, 9.279], [0.058, 2.946, 2.495], [7.184, 8.021, 5.713], [0.616, 1.674, 5.722], [6.574, 2.613, 6.872], [6.099, 0.966, 4.835], [2.55, 1.135, 10.518]], "Ti": [[4.494, 6.682, 1.863], [1.883, 7.038, 10.411], [9.677, 5.027, 5.869], [7.2, 8.642, 1.84], [1.971, 0.83, 6.566], [1.228, 8.743, 2.257], [4.058, 9.709, 0.906], [7.818, 1.982, 5.471], [9.408, 9.683, 7.132], [7.689, 5.524, 0.692], [8.29, 7.941, 9.066], [1.127, 8.137, 5.279]], "Zr": [[4.642, 3.575, 6.534], [4.731, 5.079, 9.74], [6.135, 2.288, 0.534], [9.175, 10.025, 3.872], [6.069, 10.267, 9.102], [7.632, 3.941, 7.998], [5.669, 4.331, 3.527], [0.995, 1.634, 3.755], [10.1, 6.211, 2.849], [3.378, 8.705, 7.786]]}}, "run_times": ["melt and quench on the learned potential PET-MAD-S 1.6 (with VASP's single points, to correct its pressure), 6 runs (97 to 104 atoms): 4,463 to 6,915 s each on 4 vCPUs (AMD EPYC, Intel Xeon).", "r²SCAN+rVV10 relaxation in VASP, 6 runs (97 to 104 atoms): 367 to 1,829 s each on 16 vCPUs (AMD EPYC, Intel Xeon).", "r²SCAN response to a field in VASP, 4 runs (97 to 101 atoms): 1,846 to 3,681 s each on 16 vCPUs (AMD EPYC).", "r²SCAN+rVV10 force constants in VASP, 4 runs (97 to 101 atoms): 902 to 1,203 s each on 16 vCPUs (AMD EPYC).", "r²SCAN+rVV10 elastic constants in VASP, 6 runs (97 to 104 atoms): 950 to 3,184 s each on 16 vCPUs (AMD EPYC, Intel Xeon).", "HSE06 levels in VASP, 4 runs (97 to 101 atoms): 207 to 395 s each on 16 vCPUs (AMD EPYC, Intel Xeon).", "r²SCAN optical spectrum in VASP, 4 runs (97 to 101 atoms): 607 to 1,112 s each on 16 vCPUs (AMD EPYC, Intel Xeon)."]}